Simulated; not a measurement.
{"formula": "BaMg2", "space_group": "Fd-3m", "property": "electric field gradients and quadrupole couplings", "method": {"name": "r²SCAN", "program": "dft", "known_error": "In our tests on 74 crystals, 83 quadrupole couplings of various elements lay typically 10% from the measured ones, and within 25% four times in five, though small ones can be far off."}, "notes": ["The gradients are for atoms at rest. Vzz is the tensor's principal value of largest size. A coupling is the size of eQVzz/h, for the isotope's tabulated quadrupole moment Q (Stone, IAEA, INDC(NDS)-0833, 2021)."], "structure": {"origin_choice": 2, "cell": {"a": 9.37}, "sites": [["Ba", "8a", 0.125, 0.125, 0.125], ["Mg", "16d", 0.5, 0.5, 0.5]], "relaxed_in": "r²SCAN", "starting_structure": "a calculated one from the Open Quantum Materials Database"}, "values": {"sites": {"Ba": {"Vzz_1e21_V_per_m2": 0.0}, "Mg": {"Vzz_1e21_V_per_m2": 0.13, "asymmetry": 0.0, "Vzz_axis": "along ⟨111⟩", "isotope": "25Mg", "quadrupole_coupling_size_MHz": 0.627, "highest_NQR_line_MHz": 0.188}}}, "ground_state": {"method": "r²SCAN", "program": "dft", "energy_above_hull_meV_per_atom": 15, "magnetic_order": "none"}, "notes_on_the_results": {"notes": ["Among the atoms of Mg, Vzz lies along 4 different directions.", "The remaining notes are on the crystal's structure and ground state.", "The crystal lies 15 meV per atom above another structure of this formula, a measured one (COD 4311321) in space group P6_3/mmc."]}, "run_times": {"this_property": ["r²SCAN single point with electric field gradients, 2 runs (6 atoms): 8 s (1,024 k-points) and 11 s (2,000 k-points) on 4 vCPUs (AMD EPYC)."]}}